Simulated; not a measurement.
{"formula": "Mn2Co2GaGe", "space_group": "Pmc2_1", "property": "relaxed structure and formation energy", "method": {"name": "r²SCAN", "program": "dft", "known_error": "On magnetic metals in our tests, it missed measured formation enthalpies by 0.08 eV per atom and volumes by 2% on average. Its competing phases and elements may have used any of our builds. Put on one zero, their energies agreed within 0.13 meV per atom in nine of ten, but about one magnetic run in fifty ended in another state."}, "notes": ["A learned potential took the relaxation's first steps, and DFT finished it. No distortion of lower symmetry was looked for, except any that an order of spins or orbitals brings, so the crystal may be unstable against one.", "The hull is built from a list of measured and predicted phases of these elements, in the same method. Most of those were relaxed by a learned potential and then loosely by DFT, which in a few left the potential's cell as it was.", "In our tests the cohesive energies of 22 transition metals missed by 0.4 eV per atom on average, and a compound carries its elements' errors in proportion.", "The states at the Fermi level are averaged over about 0.1 eV.", "A label such as Mn1 counts that element's sites, in the structure's order.", "Our list of phases has no other structure of this formula, so none was compared.", "r²SCAN puts the magnetic metals Cr, Fe and Co too low in energy beside many of their compounds, so one that has been made can seem unstable, most of all where that element is among its competing phases. In our tests, the formation energies of CoSb, Co₂P, Zr₂Co, HfCo₂, FeGe, FeSi and Cr₃Si lay about 0.1 to 0.2 eV per atom above measured ones, but those of Pt's alloys with Cr or Fe (CrPt₃, FePt, FePt₃ and Fe₃Pt) lay about as far below.", "r²SCAN can give a metal moments that are too large, or that the real one lacks, and can choose the wrong order.", "r²SCAN's large moments on Mn made several metals' volumes over 5% too large in our tests."], "caution": "Some of these results are doubtful; see the notes after them.", "values": {"formation_energy_eV_per_atom": -0.187, "energy_above_hull_meV_per_atom": 72, "cohesive_energy_eV_per_atom": 3.96, "band_gap_eV": 0.0, "states_at_fermi_level_per_eV_per_atom": 0.46, "unenhanced_sommerfeld_coefficient_mJ_per_K2_per_mol_of_atoms": 1.09, "density_g_per_cm3": 8.07, "volume_Å3_per_atom": 12.7, "magnetic_order": "ferromagnetic", "kind_of_order_is_decided_in_this_method": false, "net_moment_μB_per_formula_unit": 8.94, "dimensions_of_bonding": 3, "is_polar": true, "nearest_neighbours_Å": {"Co–Ge": 2.33, "Co–Ga": 2.39, "Mn–Co": 2.52}, "neighbours": {"Mn1": "6 Co at 2.52 to 2.80 Å, 4 Ge (2 at 2.62 and 2 at 2.73 Å), 2 Mn at 2.65 Å and 2 Ga at 2.66 and 2.92 Å", "Mn2": "6 Co (1 at 2.55, 2 at 2.67 and 3 at 2.83 Å), 4 Ga (2 at 2.62 and 2 at 2.70 Å), 2 Ge at 2.64 and 2.88 Å and 2 Mn at 2.65 Å", "Co1": "2 Ge at 2.33 Å, 3 Ga (1 at 2.42, 1 at 2.52 and 1 at 2.78 Å) and 6 Mn at 2.52 to 2.83 Å", "Co2": "2 Ga at 2.39 Å, 3 Ge (1 at 2.40, 1 at 2.51 and 1 at 2.78 Å) and 6 Mn at 2.55 to 2.83 Å", "Ga": "5 Co at 2.39 to 2.78 Å and 6 Mn at 2.62 to 2.92 Å", "Ge": "5 Co at 2.33 to 2.78 Å and 6 Mn at 2.62 to 2.88 Å"}, "shortest_distances_of_other_pairs_Å": {"Co–Co": 3.1, "Ga–Ge": 3.39, "Ga–Ga": 3.46, "Ge–Ge": 3.51}, "lowest_mixture_of_other_formulas": [{"formula": "Co2MnGe", "space_group": "Fm-3m", "share_of_atoms": 0.667, "formation_energy_eV_per_atom": -0.272, "structure_is_from": "the Materials Project"}, {"formula": "MnGa", "space_group": "P4/mmm", "share_of_atoms": 0.333, "formation_energy_eV_per_atom": -0.236, "structure_is_from": "the Materials Project"}], "energy_above_that_mixture_meV_per_atom": 72}, "structure": {"cell": {"a": 4.036, "b": 7.131, "c": 5.293}, "sites": [["Mn", "2a", 0, 0.007, 0], ["Mn", "2b", 0.5, 0.4961, 0.0237], ["Co", "2a", 0, 0.3164, 0.3091], ["Co", "2b", 0.5, 0.1743, 0.71], ["Ga", "2a", 0, 0.3442, 0.7845], ["Ge", "2b", 0.5, 0.1614, 0.2358]], "relaxed_in": "r²SCAN", "before_relaxation": {"source": "a calculated one, made by putting other elements into a structure from the Materials Project or the Crystallography Open Database and relaxing it with the learned potential PET-OMat", "space_group": "Pmc2_1", "cell": {"a": 4.006, "b": 7.251, "c": 5.116}, "sites": [["Mn", "2a", 0, 0.0064, 0], ["Mn", "2b", 0.5, 0.4962, 0.0508], ["Co", "2a", 0, 0.3189, 0.3266], ["Co", "2b", 0.5, 0.172, 0.7209], ["Ga", "2a", 0, 0.3446, 0.8104], ["Ge", "2b", 0.5, 0.1601, 0.2358]]}}, "notes_on_the_results": {"notes": ["The formation energy is relative to antiferromagnetic δ-Mn (lower in r²SCAN than its usual form), ferromagnetic fcc Co (lower in r²SCAN than its usual form), α-Ga and diamond Ge.", "The magnetic order is undecided, since the lowest states are too close to rank with confidence."]}, "run_times": {"relaxation_and_ground_state": ["The learned potential PET-OMat, first guess at the structure, which DFT may not use (12 atoms): 11 s on 4 vCPUs (AMD EPYC).", "r²SCAN single point, 24 runs (spin-polarised): from 39 s (24 atoms, 140 k-points, light settings) to 3.3 min (24 atoms, 160 k-points, light settings) on 4 vCPUs, summing to 36 min.", "r²SCAN relaxation, 2 runs (12 atoms, spin-polarised): 2.2 min (280 k-points, 7 steps) and 4.0 min (560 k-points, 5 steps) on 4 vCPUs (Intel Xeon).", "r²SCAN relaxation (12 atoms, 240 k-points, spin-polarised, 7 steps): 6 s on one H100 GPU.", "r²SCAN relaxation (24 atoms, 144 k-points, spin-polarised, 9 steps): 2.1 min on 16 vCPUs (AMD EPYC).", "r²SCAN single point, with its SCF unconverged, 12 runs (spin-polarised, light settings): from 6.6 min (12 atoms, 280 k-points) to 84 min (24 atoms, 144 k-points) on 4 vCPUs, summing to 4.5 h.", "r²SCAN single point, with its SCF unconverged (48 atoms, 120 k-points, spin-polarised, light settings): 24 min on 16 vCPUs (AMD EPYC).", "r²SCAN single point, 7 runs (spin-polarised, light settings): from 1.8 min (12 atoms, 280 k-points) to 6.9 min (24 atoms, 144 k-points) on 16 vCPUs (AMD EPYC), summing to 26 min.", "r²SCAN single point, 6 runs (spin-polarised, light settings): from 2.1 min to 7.1 min (both of those: 12 atoms, 280 k-points) on 4 vCPUs, summing to 26 min.", "r²SCAN single point, 7 runs (spin-polarised, light settings): from 47 s (12 atoms, 280 k-points) to 1.9 min (24 atoms, 144 k-points) on one H100 GPU, summing to 10 min.", "r²SCAN single point (48 atoms, 120 k-points, spin-polarised, light settings): 35 min on 32 vCPUs (Intel Xeon).", "r²SCAN single point with band energies (12 atoms, 560 k-points, bands at 250 k-points, spin-polarised): 3.2 min on 4 vCPUs (AMD EPYC).", "Together these used 55 vCPU-hours and 11 min of an H100."]}}